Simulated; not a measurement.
{"reaction": "RuO → Ru + O", "what": "Loss of O from ruthenium monoxide as an atom, in the gas", "about": "Each species is calculated as one uncharged molecule in vacuum, in its lowest form found, whatever its form in a real solid, liquid or vapour. Molecules are chosen to fill series, and some have never been made.", "series": ["Loss of O from MO as an atom, in the gas", "Loss of O from RuOₙ as an atom, in the gas"], "method": {"program": "The DFT code, in Gaussian basis sets, with all electrons and scalar relativity (X2C).", "structures": "Shapes, conformers and spins were searched with the learned potential OrbMol-v2. The lowest few of each spin were then relaxed in PBE0-D3(BJ), which also gave the harmonic vibrations. That used x2c-TZVPPall on C and H, and the energies' basis on other atoms.", "energies": "Single points on those structures, each with a search for lower electronic states, in x2c-TZVPPall (quadruple zeta from K on) with added diffuse functions, and with no counterpoise correction. Open shells are unrestricted, and so is a singlet where that lowers it. Each species has the spin that is lowest in ωB97M-V, which is the main method. ωB97M(2) is a double hybrid. Its second-order term can fail badly for a partly filled d shell, above all in the first row.", "CCSD(T)": "On restricted Hartree–Fock orbitals, in x2c-TZVPPall, plus MP2's change on going to x2c-QZVPPall with added diffuse functions. Hf to Hg instead have cc-pwCVTZ-PP and cc-pwCVQZ-PP, with core potentials. The valence is correlated, with any shells just under it, and the rest is frozen. It isn't extrapolated to a complete basis.", "thermal_terms": "An ideal gas at 1 bar, of rigid rotors with PBE0-D3(BJ)'s unscaled harmonic vibrations. The entropy of modes under about 100 cm⁻¹ is damped by Grimme's formula. Only one conformer counts, so entropies and free energies of floppy molecules are rough. All the methods share these terms, and the spin–orbit shift.", "charges_and_bond_orders": "Intrinsic charges and spin populations come from the DFT code's own form of intrinsic atomic orbitals, and bond orders are Wiberg–Mayer indices in similar orbitals.", "spin_orbit_coupling": "Only degenerate radicals' first-order lowering is counted, from their PBE0 orbitals, or for a free atom from the DFT code's built-in PBE atom."}, "check_against_measurements": "This reaction counts as unchecked, as the check had too few cases like it. On 30 measured transition metals' bond enthalpies (nearly all to F, Cl or methyl, and none of them to Zr or Hf), ωB97M-V is off by a mean of 18 kJ/mol (4.8%), and passes the marks that were set beforehand.", "check_of_the_search": "Of 139 random reactions that were searched again, with 2.5 times the effort and other random starts, 0 of 263 species and 2 of 32 saddles came out over 4 kJ/mol lower. The largest fall in a barrier was 41 kJ/mol (13%). The reaction enthalpies moved by a mean of 0.1 kJ/mol (0.04%). That leaves out 1 whose repeat hadn't ended.", "doubts": ["RuO has a degenerate ground state, whose spin–orbit lowering (about 12 kJ/mol to first order) is treated only roughly, and may be missed in part or wholly. Every method shares that error.", "Ru has a degenerate ground state, whose spin–orbit lowering (about 17 kJ/mol to first order) is treated only roughly, and may be missed in part or wholly. Every method shares that error.", "Some of these results are doubtful; see the notes after them."], "products_less_reactants": {"enthalpy_at_298_K_kJ_per_mol": {"ωB97M-V": 448.6, "PBE0-D3(BJ)": 449.6, "r²SCAN-D4": 504.1, "ωB97M(2)": 473.1, "CCSD(T)": 461.5}, "agreement": "The 5 values agree on its sign. They span 55 kJ/mol, or 12% of ωB97M-V's.", "its_parts_kJ_per_mol": {"ωB97M-V electronic energy": 457.3, "spin–orbit shift": -6.6, "PBE0-D3(BJ) zero-point energy": -5.5, "heating to 298 K": 3.5}, "PBE0-D3(BJ)_entropy_at_298_K_J_per_mol_K": 110, "ωB97M-V_Gibbs_energy_at_1_bar_kJ_per_mol": {"298 K": 416, "500 K": 393, "700 K": 370}, "D3(BJ)_dispersion's_part_of_PBE0's_value_kJ_per_mol": 1.7}, "the_broken_bond_in_PBE0-D3(BJ)": {"ligand": "O", "distances_Å": {"Ru–O": 1.693}, "bond_order": 1.92, "relaxed_force_constant_N_per_m": 689, "ligand's_intrinsic_charge_e": -0.6, "ligand's_Bader_charge_e": -0.71, "electronic_energy_to_part_the_unrelaxed_fragments_kJ_per_mol": 458, "their_relaxation_afterwards_kJ_per_mol": {"the rest": 0, "the ligand": 0}}, "ceilings_on_the_rate": {"method": "A rough ceiling, as no path was searched: the equilibrium constant, times the rate at which the two products would rejoin if every collision of hard spheres 5 Å across did so, and at most kT/h. A barrier to rejoining, a change of spin or the need to line up makes the real rate lower, perhaps by powers of ten. It's the forward rate alone, in the high-pressure limit, so a small molecule at a reactor's pressure can be far slower, and a surface far faster. The rates aren't checked against measurements, and an error of 10 kJ/mol changes one 8-fold at 300 °C. The methods share their entropies, whose error can be tenfold too, and isn't in the spread.", "200 °C": {"log10_of_the_rate_per_s": {"ωB97M-V": -33.7, "PBE0-D3(BJ)": -33.8, "r²SCAN-D4": -39.9, "ωB97M(2)": -36.4, "CCSD(T)": -35.2}, "spread_across_methods_in_powers_of_ten": 6.1, "in_ωB97M-V": {"set_by": "the products' parting", "ΔH_kJ_per_mol": 450, "log10_of_the_prefactor_of_exp(−ΔH/RT)_per_s": 15.9}}, "300 °C": {"log10_of_the_rate_per_s": {"ωB97M-V": -25.1, "PBE0-D3(BJ)": -25.2, "r²SCAN-D4": -30.2, "ωB97M(2)": -27.3, "CCSD(T)": -26.3}, "spread_across_methods_in_powers_of_ten": 5.1, "in_ωB97M-V": {"set_by": "the products' parting", "ΔH_kJ_per_mol": 450, "log10_of_the_prefactor_of_exp(−ΔH/RT)_per_s": 15.9}}, "400 °C": {"log10_of_the_rate_per_s": {"ωB97M-V": -19.0, "PBE0-D3(BJ)": -19.1, "r²SCAN-D4": -23.3, "ωB97M(2)": -20.9, "CCSD(T)": -20.0}, "spread_across_methods_in_powers_of_ten": 4.3, "in_ωB97M-V": {"set_by": "the products' parting", "ΔH_kJ_per_mol": 450, "log10_of_the_prefactor_of_exp(−ΔH/RT)_per_s": 15.9}}}, "species": [{"species": "RuO", "name": "ruthenium monoxide", "formula": "ORu", "spin": "quintet", "⟨S²⟩_in_ωB97M-V": 6.01, "spins_tried": ["singlet", "triplet", "quintet", "septet"], "electronic_energies_of_other_low_spins_over_this_one_kJ_per_mol": {"broken-symmetry triplet (a mixture of spins, with ⟨S²⟩ = 2.40 in ωB97M-V)": {"ωB97M-V": 35.8, "PBE0-D3(BJ)": 54.4, "r²SCAN-D4": 56.5, "ωB97M(2)": 47.9}, "broken-symmetry singlet (a mixture of spins, with ⟨S²⟩ = 1.48 in ωB97M-V)": {"ωB97M-V": 59.4, "PBE0-D3(BJ)": 76.8, "r²SCAN-D4": 76.0, "ωB97M(2)": 68.1}}, "starts_relaxed": {"by the learned potential": 40, "by DFT, until clearly higher": 4}, "in_PBE0-D3(BJ)": {"bonds_to_the_centre": [{"ligand": "O", "count": 1, "distances_Å": {"Ru–O": 1.693}, "bond_order": 1.92, "relaxed_force_constant_N_per_m": 689, "ligand's_intrinsic_charge_e": -0.6}], "centre's_charge_e": {"intrinsic": 0.6, "Bader": 0.71}, "centre's_intrinsic_spin_population": 3.25, "dipole_moment_D": 3.77, "highest_filled_level_eV": -6.39, "orbital_gap_eV": 3.59, "zero_point_energy_kJ_per_mol": 5.5, "entropy_at_298_K_J_per_mol_K": 237, "strongest_harmonic_infrared_bands_[cm⁻¹,km/mol]": [[920, 180]], "atoms_Å": "Ru 0.000 0.000 0.000; O -1.287 0.419 1.017"}}, {"species": "Ru", "name": "ruthenium atom", "formula": "Ru", "spin": "quintet", "⟨S²⟩_in_ωB97M-V": 6.004, "spins_tried": ["singlet", "triplet", "quintet"], "electronic_energies_of_other_low_spins_over_this_one_kJ_per_mol": {"broken-symmetry triplet (a mixture of spins, with ⟨S²⟩ = 3.00 in ωB97M-V)": {"ωB97M-V": 35.9, "PBE0-D3(BJ)": 72.1, "r²SCAN-D4": 78.3, "ωB97M(2)": 54.0}}, "in_PBE0-D3(BJ)": {"centre's_intrinsic_spin_population": 4.0, "dipole_moment_D": 0.0, "highest_filled_level_eV": -5.27, "orbital_gap_eV": 3.02, "zero_point_energy_kJ_per_mol": 0.0, "entropy_at_298_K_J_per_mol_K": 186, "atoms_Å": "Ru 0.000 0.000 0.000"}}, {"species": "O", "name": "oxygen atom", "formula": "O", "smiles": "[O]", "spin": "triplet", "⟨S²⟩_in_ωB97M-V": 2.004}], "notes_on_the_results": {"doubts": ["CCSD(T) is unsure for RuO, whose T1 diagnostic is 0.042."]}, "run_times": ["search over shapes, conformers and spins, with the learned potential OrbMol-v2 (2 atoms): 13 s on 4 vCPUs (AMD EPYC).", "PBE0-D3(BJ) relaxations and vibrations, in the DFT code, 3 runs (1 to 2 atoms): 5 to 225 s each on 4 vCPUs (AMD EPYC, Intel Xeon).", "single points in four functionals, with PBE0's charges and bond orders, in the DFT code, 6 runs (1 to 2 atoms): 4 to 115 s each on 4 vCPUs (AMD EPYC).", "PBE0 single points without and with spin–orbit coupling, in the DFT code, 3 runs (1 to 2 atoms): 5 to 17 s each on 4 vCPUs (AMD EPYC).", "CCSD(T) in a triple-zeta basis, and MP2 in a quadruple-zeta one, in the DFT code, 3 runs (1 to 2 atoms): 4 to 44 s each on 4 vCPUs (AMD EPYC).", "PBE0-D3(BJ) single points of the two unrelaxed fragments, in the DFT code (1 atoms): 8 s on 4 vCPUs (AMD EPYC)."]}